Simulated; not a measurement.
{"formula": "NaCaYCdF8", "space_group": "I-4m2", "property": "effective masses", "method": {"name": "r²SCAN without spin–orbit coupling or phonons, as the bare bands' conductivity masses, averaged over each edge's carriers at 300 K", "program": "The DFT code and BoltzTraP2 26.3.1", "known_error": "We have no test on bands as narrow as its holes', whose masses depend strongly on the functional, and whose real carriers often hop as small polarons, while in our tests the electrons' masses of 12 semiconductors were 8% off HSE06's."}, "notes": ["A carrier's mass is the harmonic mean over directions.", "The distance to the next band is the least at one k-point, among the states within 0.1 eV of the edge.", "Coordinates of k are in the reciprocal axes of the conventional cell.", "The remaining notes are on the crystal's structure and ground state.", "The gap of a halide in r²SCAN is typically 25 to 35% too narrow, by our tests."], "structure": {"cell": {"a": 5.413, "c": 10.769}, "sites": [["Na", "2a", 0, 0, 0], ["Ca", "2c", 0, 0.5, 0.25], ["Y", "2b", 0, 0, 0.5], ["Cd", "2d", 0, 0.5, 0.75], ["F", "16j", 0.2416, 0.2403, 0.3755]], "relaxed_in": "r²SCAN", "starting_structure": "a calculated one from the Materials Project"}, "values": {"electron_mass_mₑ": 0.64, "electron_masses_by_direction_mₑ": {"in the ab plane": 0.62, "along c": 0.7}, "electron_density_of_states_mass_mₑ": 0.63, "effective_density_of_conduction_states_at_300_K_per_cm3": 1.3e+19, "conduction_bottom_at": "Γ", "distance_to_the_next_conduction_band_eV": 2.06, "hole_mass_mₑ": 3.6, "hole_masses_by_direction_mₑ": {"in the ab plane": 2.6, "along c": 15}, "hole_density_of_states_mass_mₑ": 6.8, "effective_density_of_valence_states_at_300_K_per_cm3": 4.4e+20, "valence_top_at": "near k = (0, 0, 0.55)", "distance_to_the_next_valence_band_eV": 0.03}, "ground_state": {"method": "r²SCAN", "program": "dft", "energy_above_hull_meV_per_atom": 16, "magnetic_order": "none"}, "run_times": {"this_property": ["r²SCAN single point with band energies, 3 runs (12 atoms, 75 k-points): from 6 s (bands at 1 k-point) to 15 s (bands at 44 k-points) on 4 vCPUs (Intel Xeon), summing to 35 s.", "r²SCAN single point with band energies, 3 runs (12 atoms, 75 k-points): from 12 s to 32 s (both of those: bands at 320 k-points) on 16 vCPUs (Intel Xeon), summing to 63 s.", "BoltzTraP2, band interpolation and Boltzmann transport (12 atoms, 7 bands, 275 irreducible k-points): 5 s on 4 vCPUs (AMD EPYC).", "Together these used 19 vCPU-minutes."]}}